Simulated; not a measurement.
{"formula": "TiO2", "space_group": "P4_2/mnm", "property": "the electronic and static permittivities, Born charges and optical vibrations at Γ", "method": {"name": "the dielectric response, starting from the crystal as relaxed in revPBE+D3", "program": "our DFT code", "run_in": "revPBE+D3", "as_run": ["Our DFT code calculated the response to a field and the vibrations at Γ by perturbation theory in revPBE+D3, for the relaxed crystal."], "by_quantity": ["birefringence: revPBE+D3, of the electrons alone, at long wavelengths; in size", "refractive index: revPBE+D3, of the electrons alone, at long wavelengths"], "in_general": "Perturbation theory gives the electronic permittivity and, except in most magnets, the Born charges. Where it can't take the ground state's functional, another stands in. Harmonic vibrations give the ions' part. Against measurements, r²SCAN's electronic permittivity was typically 5% off (HSE06's 2%), at worst 31% high or 66% low, and the top frequency 3%. Across 120 crystals, r²SCAN's static permittivity was typically 4% off below 20, and 21% above. Our DFT code gives the electrons' response and force constants. A repeat uses VASP. Our own scripts take slopes where runs give only forces or Berry phases, impose symmetry and sum rules, find the modes, and apply Gonze and Lee's formulas."}, "notes": ["Our DFT code calculated the response to a field and the vibrations at Γ by perturbation theory in revPBE+D3, for the relaxed crystal."], "caution": "Some of these results are doubtful; see the notes after them.", "values": {"electronic_permittivity": 7.79, "static_permittivity": null, "refractive_index": 2.792, "birefringence": 0.241, "lowest_optical_vibration_at_Γ_in_cm⁻¹": -14, "highest_vibration_at_Γ_without_the_longitudinal_shift_in_cm⁻¹": 799, "highest_vibration_at_Γ_with_the_longitudinal_shift_in_cm⁻¹": 799}, "structure": {"cell": {"a": 4.604, "c": 2.956}, "sites": [["Ti", "2a", 0, 0, 0], ["O", "4f", 0.3041, 0.3041, 0]], "relaxed_in": "revPBE+D3", "starting_structure": "a measured one from the Crystallography Open Database"}, "notes_on_the_results": {"notes": ["Electronic permittivity ε∞, with the ions held: 7.34 in the plane of a and b and 8.71 along c, with a mean of 7.79. Well below the gap and above the vibrations, the mean gives a refractive index of 2.792, and the birefringence is 0.241, with the higher index for a field along c.", "Born charges in e, as means over directions: Ti +6.76 (principal values +5.29, +7.35 and +7.65), O −3.38 (principal values −4.98, −3.83 and −1.34).", "The static permittivity is too unsure to count as a result. A polar vibration, at 14i cm⁻¹, is too near zero to tell whether the crystal would distort, since for such a vibration a real frequency under 59 cm⁻¹ can't be told from an imaginary one. From the electrons and the real vibrations alone, the static permittivity would be 710 in the plane of a and b and 8.71 along c, with a mean of 476.", "Optical vibrations at Γ, without the longitudinal shift, in cm⁻¹: 14i*, 54, 67* (×2), 128, 371* (×2), 377, 423, 443 (×2), 477* (×2), 587, 799. Those marked * are infrared-active. The lowest one's kinetic energy is 60% O and 40% Ti, and the highest one's 100% O. With the field that a long polar wave brings, the polar vibrations reach 774 cm⁻¹ at most, so the highest frequency is still the 799 of one that isn't polar."], "on_the_method": {"caveats": ["The static permittivity is too unsure to count as a result. A polar vibration, at 14i cm⁻¹, is too near zero to tell whether the crystal would distort, since for such a vibration a real frequency under 59 cm⁻¹ can't be told from an imaginary one."]}}, "run_times": {"this_calculation": ["Our DFT code, revPBE+D3 DFPT Γ-point phonons, permittivity and Born charges with their ground state (6 atoms, 216 k-points, 288-point k-mesh for the field's response in a reduced basis): 74 s on 4 vCPUs (Intel Xeon)."]}}